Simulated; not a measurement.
{"formula": "Zr2Cu2Ga", "space_group": "Immm", "property": "Bader charges", "method": {"name": "r²SCAN, with Bader's analysis of the density", "program": "our DFT code", "known_error": "In our tests on over 100 crystals, our DFT code's and VASP's mean charges of an element differed by 0.01 e in the median, and by about 0.3 e at most, in perchlorates, where our DFT code's match a calculation with all the electrons."}, "notes": ["A Bader charge is not an oxidation state: in a salt it's usually smaller, and in an alloy it also counts how the atoms share the space.", "Our own script averages the atoms' charges, and gives any maximum of the density on a bond between two like atoms of a non-metal or metalloid to those atoms.", "Electrons between the atoms, as in an electride, count as an atom's unless the density has a maximum there.", "The remaining notes are on the crystal's structure and ground state.", "r²SCAN can give a metal moments that are too large, or that the real one lacks, and can choose the wrong order."], "caution": "The crystal's structure or ground state is in some doubt; see the notes after the results.", "structure": {"cell": {"a": 3.969, "b": 5.283, "c": 8.018}, "sites": [["Zr", "4i", 0, 0, 0.2989], ["Cu", "4g", 0, 0.2717, 0], ["Ga", "2b", 0, 0.5, 0.5]], "relaxed_in": "r²SCAN", "starting_structure": "a calculated one from the Alexandria database"}, "values": {"mean_charges_e": {"Zr": 1.33, "Cu": -1.03, "Ga": -0.6}, "mean_basin_volumes_Å3": {"Zr": 16.1, "Cu": 16.8, "Ga": 18.3}}, "ground_state": {"method": "r²SCAN", "program": "our DFT code", "energy_above_hull_meV_per_atom": 85, "magnetic_order": "ferromagnetic", "kind_of_order_is_decided_in_this_method": false}, "notes_on_the_results": {"notes": ["The remaining notes are on the crystal's structure and ground state.", "The magnetic order is undecided, since the lowest states are too close to rank with confidence."]}, "run_times": {"this_property": ["Our DFT code, r²SCAN single point with Bader charges (5 atoms, 1,920 k-points, spin-polarised): 51 s on 16 vCPUs (Intel Xeon)."]}}